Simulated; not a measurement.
{"property": "XPS core-level shifts at a defect", "host": "monoclinic HfO₂", "formula": "HfO2", "space_group": "P2_1/c", "defect": "Mg on a site of Hf next to S on a site of O", "symbol": "Mg_Hf–S_O(-2)", "charge": -2, "series": ["Core-level shifts of Mg in monoclinic HfO₂", "Core-level shifts of S in monoclinic HfO₂", "Core-level shifts of the host's atoms around a guest on a site of Hf next to S on a site of O in monoclinic HfO₂"], "method": "Every value is calculated by DFT, and not measured, in the plane-wave PAW program VASP 6.6.1. The cell has 144 sites, on a lattice from r²SCAN in our DFT code, with one mean-value k-point, a cutoff of 410 eV and the PAW files Hf_sv_GW, Mg_GW, O and S_GW. The start is the lowest state of this charge in an earlier search of many sites, shapes and spins, in r²SCAN and HSE06. Its relaxation is in the meta-GGA r²SCAN, as a closed shell. That state's bonds, charges and core levels are used to choose at most three atoms, within 5.5 Å of the defect. On that structure, r²SCAN, the screened hybrid HSE06 and the GGA PBEsol give each one's binding energy as the difference of two total energies (ΔSCF), without and with a whole core hole. Its electron leaves the cell, the valence electrons relax, and the atoms and the other core electrons are held. The hole has no spin, and there is no spin–orbit coupling. Such an energy holds a constant of the PAW file, so only its shift is given, from a reference in the same supercell. Our own code aligns each cell with the perfect one by its far atoms' core levels, and takes out the potential of a charged defect's images, as Kumagai and Oba's point charges (Phys. Rev. B 89, 195205) in the crystal's calculated static permittivity. Bader charges are from critic2, with the smooth valence density summed in the whole density's basins, so they can differ from all-electron ones. The warm-ups start from neutral atoms' density, which in a charged cell draws a harmless warning from VASP's mixer (BRMIX).", "definitions": "A positive shift is to a higher binding energy. It's that between two peaks of one sample, with one Fermi level, in the limit of few defects. A defect that moves the Fermi level also moves all the peaks together, which isn't counted. A charged defect's own potential is counted, with no screening by free carriers or by a nearby defect of the other sign. The initial-state part is from the Kohn–Sham core level in the ground state, and the screening part is the rest, which is negative where the electrons screen the hole better than at the reference. The final state is the one that an SCF with a closed shell reached, and there are no satellites, widths or intensities. Few atoms lie beside a dilute defect, so a shift doesn't show that its peak could be seen. A small v is a vacancy.", "lab_check": "This method missed its lab check, whose mark was a mean miss of 25%. On 36 shifts of a host's atom with one or two known bonds changed, r²SCAN's mean miss was 0.63 eV, or 56% of the measured shifts' mean size (59% in HSE06 and 52% in PBEsol). Of the 34 that were measured at 0.3 eV or more, it gave 33 the right sign and 1 almost no shift, but it gave the smaller shift of Si–H in silicon the wrong sign. All are lines of O, C, Si, Ge or As, so no metal's line was checked, and none was measured at a lone defect in a bulk crystal. They are of the same bond at a surface, at an interface or in a film, where its strain, screening and charge differ. Our shift was too large in 13 of the 14 where our defect was charged (mostly O–H), and too small in 15 of the 22 where it was neutral. On 6 shifts between two forms of a guest, mostly in heavily doped or implanted samples, r²SCAN's mean miss was 2.55 eV (89%), with every sign right. Most of that miss is from two shifts in SiO₂ between forms of opposite charge, which it made about 2.5 times too large.", "known_error": "In our tests in r²SCAN, a cell about twice as large moved 35 shifts at 16 charged defects by a mean 0.02 eV (1.5% of their mean size) and at most 0.08, and 12 shifts at 6 neutral ones by a mean 0.04 eV (6%) and at most 0.15, at a deep defect in silicon. A cutoff of 600 eV with harder PAW files for the light elements moved 20 shifts by a mean 0.01 eV (0.7%). Like atoms' core levels in the perfect cells differ by up to 0.04 eV, and mostly by under 0.01, so a shift of under 0.1 eV means little. Searching 61 defects again, with three times the random moves, found a lower state at 7 of their 183 stable charges (4%).", "notes": ["A list of an atom's neighbours stops at twelve or fourteen, and may skip mere contacts, so more atoms can lie within its range of lengths.", "In our test on one pair of gas molecules, the frozen core of this PAW file for Mg made the Mg 2p shift 13% larger than all-electron ΔSCF's in PySCF.", "In our tests on a few gas molecules, the frozen core of this PAW file for S made S 2p shifts about 6% larger than all-electron ΔSCF's in PySCF.", "In our tests on a few gas molecules, this PAW file for Hf, with its frozen core, made Hf 4f shifts from the HfO₂ molecule's line about 0.3 eV (19%) larger than all-electron ΔSCF's in PySCF."], "lines": [{"line": "Mg 2p", "atom": "Mg1", "which": "the defect's own Mg", "neighbours_in_r²SCAN": "5 O at 1.96 to 2.40 Å and 1 S at 2.32 Å", "Bader_charge_in_r²SCAN_e": 1.67, "against": "the line of Mg_Hf(-2) in the same crystal", "shift_eV": {"r²SCAN": -0.54, "HSE06": -0.56, "PBEsol": -0.52}, "agreement_between_methods": "The three methods agree on the sign. They span 0.04 eV, or 7% of their mean size.", "parts_in_r²SCAN_eV": {"initial_state": -0.27, "screening": -0.27}, "alignment_and_images_included_in_r²SCAN_eV": 0.08, "reference_sites_in_r²SCAN": [{"neighbours": "7 O at 2.01 to 2.49 Å", "Bader_charge_e": 1.71}]}, {"line": "S 2p", "atom": "S2", "which": "the defect's own S", "neighbours_in_r²SCAN": "1 Mg at 2.32 Å, 4 Hf at 2.39 to 3.12 Å and 6 O at 2.74 to 2.94 Å", "Bader_charge_in_r²SCAN_e": -1.2, "against": "the line of S_O(0) in the same crystal", "shift_eV": {"r²SCAN": -0.78, "HSE06": -0.82, "PBEsol": -0.74}, "agreement_between_methods": "The three methods agree on the sign. They span 0.08 eV, or 10% of their mean size.", "parts_in_r²SCAN_eV": {"initial_state": -0.8, "screening": 0.02}, "alignment_and_images_included_in_r²SCAN_eV": -0.47, "reference_sites_in_r²SCAN": [{"neighbours": "5 Hf at 2.37 to 3.18 Å and 8 O at 2.68 to 3.00 Å", "Bader_charge_e": -1.11}]}, {"line": "Hf 4f", "atom": "Hf9", "which": "the Hf whose bonds the defect changes most, or one of several such, which is on or near a site of its own, 2.5 Å from the nearest part of the defect", "neighbours_in_r²SCAN": "6 O at 2.04 to 2.27 Å and 1 S at 2.49 Å", "Bader_charge_in_r²SCAN_e": 2.56, "against": "the line of Hf in the perfect crystal", "shift_eV": {"r²SCAN": -0.64, "HSE06": -0.66, "PBEsol": -0.62}, "agreement_between_methods": "The three methods agree on the sign. They span 0.04 eV, or 6% of their mean size.", "parts_in_r²SCAN_eV": {"initial_state": -0.48, "screening": -0.16}, "alignment_and_images_included_in_r²SCAN_eV": -0.37, "reference_sites_in_r²SCAN": [{"neighbours": "7 O at 2.04 to 2.25 Å", "Bader_charge_e": 2.65}]}], "structure_in_r²SCAN": {"shape": "One Mg lies 0.50 Å from a 7-fold site of Hf, with 5 O at 1.96 to 2.40 Å and 1 S at 2.32 Å. One S lies 0.55 Å from a 3-fold site of O, with 1 Mg at 2.32 Å, 3 Hf at 2.39 to 3.12 Å and 8 O at 2.74 to 3.04 Å. Those two atoms are 2.32 Å apart. The site of O that holds S is of kind 2 of 2, which has 3 Hf at 2.04 to 2.14 Å in the perfect crystal.", "largest_force_eV_per_Å": 0.02, "triplet_above_the_closed_shell_at_this_structure_and_k_point_eV": 4.06, "nearest_and_most_shifted_atoms": {"columns": "atom, x, y and z (Å from the defect's middle), Bader charge (e), and initial-state shift (eV; Hf 4f, Mg 2p, O 1s and S 2p) from its own site in the perfect crystal, or for one of the defect's own atoms from its reference", "rows": ["Mg1 -0.453 1.034 0.258 +1.67 -0.27", "S2 0.454 -1.034 -0.258 -1.20 -0.80", "O3 1.348 1.786 0.395 -1.33 -0.92", "O4 -1.599 2.269 1.267 -1.38 -0.60", "O5 -1.122 2.082 -1.399 -1.39 -0.78", "O6 0.202 0.197 2.252 -1.30 -0.95", "Hf7 2.607 -2.071 -0.397 +2.54 -0.43", "O8 -2.120 -0.498 1.057 -1.36 -1.00", "Hf9 -0.022 -1.580 -2.644 +2.56 -0.48", "O10 -1.726 -0.587 -1.852 -1.31 -1.06", "O11 1.438 -3.674 0.229 -1.29 -0.40", "O12 -1.083 -3.198 -1.452 -1.35 -0.49", "O13 1.768 -2.629 -2.309 -1.31 -0.34", "O14 3.169 -0.540 1.013 -1.35 -0.33", "Hf15 -0.820 -1.483 2.550 +2.63 -0.44", "Hf16 -2.537 -1.910 -0.426 +2.65 -0.45", "Hf17 -2.203 1.013 -3.010 +2.63 -0.53", "O18 -3.420 -2.691 -2.304 -1.29 -0.54"]}, "references": {"Mg_Hf(-2)": "One Mg lies on a 7-fold site of Hf, with 7 O at 2.01 to 2.49 Å.", "S_O(0)": "One S lies 0.70 Å from a 3-fold site of O, with 4 Hf at 2.37 to 3.05 Å and 8 O at 2.68 to 3.00 Å. The site of O that holds S is of kind 2 of 2, which has 3 Hf at 2.04 to 2.14 Å in the perfect crystal."}, "primitive_cell_Å": ["5.1136 0.0000 -0.0068", "0.0000 5.1816 0.0000", "-0.8647 0.0000 5.2237"], "supercell_matrix": [[-1, 2, -1], [1, 2, 1], [2, -1, -1]], "nearest_image_Å": 12.4}, "run_times": ["r²SCAN relaxation in VASP, with core levels and a triplet's single point, 3 runs (144 atoms): 564 to 766 s each on 16 vCPUs (AMD EPYC, Intel Xeon).", "r²SCAN relaxation of the perfect cell in VASP, with core levels and Bader charges (144 atoms): 341 s on 16 vCPUs (AMD EPYC).", "r²SCAN single point in VASP, and its Bader charges in critic2, 4 runs (144 atoms): 172 to 359 s each on 16 vCPUs (AMD EPYC, Intel Xeon).", "r²SCAN single points without a core hole and with each, in VASP, from a semilocal warm-up, 5 runs (144 atoms): 305 to 1,637 s each on 16 vCPUs (AMD EPYC, Intel Xeon).", "HSE06 single point without a core hole, in VASP, from a semilocal warm-up, 4 runs (144 atoms): 1,096 to 2,160 s each on 16 vCPUs (AMD EPYC, Intel Xeon).", "HSE06 single point with a core hole, in VASP, from a semilocal warm-up, 8 runs (144 atoms): 1,254 to 1,852 s each on 16 vCPUs (AMD EPYC, Intel Xeon).", "PBEsol single points without a core hole and with each, in VASP, from a semilocal warm-up, 5 runs (144 atoms): 185 to 549 s each on 16 vCPUs (AMD EPYC, Intel Xeon).", "PBEsol single point without a core hole, in VASP, from a semilocal warm-up (144 atoms): 222 s on 16 vCPUs (AMD EPYC)."]}